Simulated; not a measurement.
{"formula": "BaCoPuSe3", "space_group": "Cmcm", "property": "Bader charges", "method": {"name": "r²SCAN+rVV10, with Bader's analysis of the density", "program": "our DFT code", "known_error": "In our tests on over 100 crystals, our DFT code's and VASP's mean charges of an element differed by 0.01 e in the median, and by about 0.3 e at most, in perchlorates, where our DFT code's match a calculation with all the electrons."}, "notes": ["A Bader charge is not an oxidation state: in a salt it's usually smaller, and in an alloy it also counts how the atoms share the space.", "Our own script averages the atoms' charges, and gives any maximum of the density on a bond between two like atoms of a non-metal or metalloid to those atoms.", "Electrons between the atoms, as in an electride, count as an atom's unless the density has a maximum there.", "The values leave out spin–orbit coupling.", "The remaining notes are on the crystal's structure and ground state.", "A partly filled 5f shell has several states in r²SCAN, and a calculation can end in one that is up to 0.1 eV per atom above the lowest, with another gap and another ranking of the magnetic orders. In our tests, r²SCAN's volumes for metals with moments on plutonium ran from 6% too small to 10% too large.", "The ground state's moments on plutonium are the spins alone, without the orbital moments that spin–orbit coupling brings. The real moments on plutonium, and their order, may be quite different, and in many such metals they vanish.", "DFT can miss strong correlation in the 5f bands of plutonium, so the real states at the Fermi level may be quite different.", "r²SCAN+rVV10 can give a metal moments that are too large, or that the real one lacks, and can choose the wrong order.", "r²SCAN puts the magnetic metals Cr, Fe and Co too low in energy beside many of their compounds, so this crystal's energy above the hull may be too high."], "caution": "The crystal's structure or ground state is in some doubt; see the notes after the results.", "values": {"mean_charges_e": {"Ba": 1.45, "Co": 0.45, "Pu": 1.64, "Se": -1.18}, "mean_basin_volumes_Å3": {"Ba": 26.9, "Co": 14.8, "Pu": 20.7, "Se": 31.8}}, "structure": {"cell": {"a": 4.234, "b": 13.937, "c": 10.706}, "sites": [["Ba", "4c", 0, 0.2487, 0.25], ["Co", "4c", 0, 0.5206, 0.25], ["Pu", "4a", 0, 0, 0], ["Se", "4c", 0, 0.9277, 0.25], ["Se", "8f", 0, 0.366, 0.5677]], "relaxed_in": "r²SCAN+rVV10", "starting_structure": "a calculated one from the Alexandria database"}, "ground_state": {"method": "r²SCAN+rVV10", "program": "our DFT code", "energy_above_hull_meV_per_atom": 35, "magnetic_order": "ferrimagnetic"}, "notes_on_the_results": {"notes": ["The remaining notes are on the crystal's structure and ground state.", "The ground state's bands, in r²SCAN+rVV10, touch or overlap only slightly, and that functional can close a real gap.", "Spin–orbit coupling takes the ground state's density of states at the Fermi level from 0.04 to 0.11 per eV per atom."]}, "run_times": {"this_property": ["Our DFT code, r²SCAN+rVV10 single point with Bader charges (12 atoms, 288 k-points, spin-polarised): 53 s on 16 vCPUs (AMD EPYC)."]}}